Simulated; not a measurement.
{"formula": "Hf2Ir5Sn", "space_group": "Pbam", "property": "optical response and colour of a metal", "method": {"name": "r²SCAN", "program": "dft", "known_error": "In our tests on 21 metals, its reflectance near 633 nm missed the measured one by 4 percentage points in the median, but by 19 to 28 in copper, TiN and AuAl₂, and in an earlier test by 38 in VN."}, "notes": ["The spectrum is that of independent particles, without local fields or spin–orbit coupling. The free electrons' damping isn't calculated, but taken as 0.1 eV. The transitions between bands are smeared by 0.1 eV, and their lifetimes, which would smooth peaks and dips, are left out.", "A reflectance is a flat surface's at normal incidence, and the colour is that of its mirror reflection in daylight. They and ε are means over polarisations. The film is free-standing and has that mean ε, and the sunlight is AM1.5G. The sphere is far smaller than the wavelength, and a value for a range is a mean over photon energy.", "The lowest plasmon is taken as the first energy at which ε₁ rises through zero with an ε₂ under 2, or under 5 if that zero is sharp. The strongest peak of energy loss can lie far higher. Over 8 eV ε₁ often grazes zero, so the plasmon can be many eV wide, and another zero could have counted. Its energy hasn't been tested against measurement."], "values": {"unscreened_plasma_energy_of_free_electrons_eV": 2.57, "least_unscreened_plasma_energy_over_polarisations_eV": 1.85, "polarisation_of_plasmon_and_onset": "along c", "lowest_plasmon_eV": 14.32, "interband_onset_eV": null, "reflectance_percent": {"450 nm": 54, "550 nm": 53, "633 nm": 52, "650 nm": 52}, "permittivity_at_633_nm": {"ε1": 16, "ε2": 24}, "interband_ε2": {"0.5 eV": 24, "0.75 eV": 23, "1 eV": 23, "1.25 eV": 29, "1.5 eV": 28, "2 eV": 24, "3 eV": 25, "5 eV": 12}, "colour_CIELAB": {"L*": 78, "a*": -1, "b*": -1, "C*": 2}, "sunlight_absorbed_by_an_opaque_piece_percent": 46, "daylight_through_a_10_nm_film_percent": 16, "width_of_hyperbolic_range_eV": 0.0, "absorption_of_a_small_sphere_in_water_um2_per_um3": {"400 to 700 nm": 7.6, "700 to 1350 nm": 3.0}, "mean_interband_ε2_from_800_to_2500_nm": 25}, "structure": {"cell": {"a": 5.628, "b": 11.167, "c": 4.094}, "sites": [["Hf", "4g", 0.199, 0.1382, 0], ["Ir", "2b", 0, 0, 0.5], ["Ir", "4g", 0.218, 0.3805, 0], ["Ir", "4h", 0.0407, 0.751, 0.5], ["Sn", "2d", 0, 0.5, 0.5]], "relaxed_in": "r²SCAN", "starting_structure": "a guess, made by putting other elements into another crystal's structure, and relaxing or resizing it with learned potentials"}, "ground_state": {"method": "r²SCAN", "program": "dft", "energy_above_hull_meV_per_atom": 0, "magnetic_order": "none"}, "notes_on_the_results": {"notes": ["The free electrons' plasma energy is 2.57 eV (2.7 along a, 1.9 along b and 3.1 along c). The plasmon is given for light polarised along c, where the crystal conducts best. That polarisation's ε₁ first rises through zero at 0.56 eV, but with an ε₂ of 28 that is too damped to count as a plasmon. The lowest zero that is sharp, or has little loss, is the plasmon at 14.32 eV.", "Up to 8 eV, the mean ε₂ of the transitions between bands has a local peak of 30 at 1.4 eV. For light polarised along c, the ε₂ of the transitions between bands is already over 1 at 0.3 eV, the lowest energy that is looked at, so no onset is given. A clear window, in which it stays under 1 just above the plasmon, is looked for only where the plasmon lies under 5 eV.", "At 633 nm, depending on the polarisation, it reflects 54% along a, 54% along b and 48% along c, a contrast of 5 points by the unrounded values.", "The absorption of a small sphere of it in water has no strong, clear peak between 0.5 and 5 eV, but rises to 45 μm² per μm³ by 5 eV. The sphere's plasmon needs ε₁ near −3.5 and a small ε₂.", "From 3.76 eV to 4.36 eV, ε₁ is negative for one polarisation and positive for another, and that is the widest of several such stretches. But to count as hyperbolic it has to be larger in size than ε₂ in both, and no such range is 0.05 eV wide. Within that stretch it comes nearest at 4.12 eV, where ε is 1.9 + 17i along a, −0.70 + 19i along b and −6.9 + 21i along c."]}, "run_times": {"this_property": ["r²SCAN single point with independent-particle optics (16 atoms, 240 k-points, 120-point k-mesh for the optics, 300 bands, k·p interpolation between the k-points): 7.6 min on 4 vCPUs (Intel Xeon)."]}}